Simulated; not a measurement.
{"formula": "Ti3Pd2Si3", "space_group": "Cmcm", "property": "band gap", "method": {"name": "HSE06, without phonons or spin–orbit coupling", "program": "dft", "known_error": "In our tests HSE06 closed several narrow gaps, of up to 0.3 eV, and an optical one of 0.75 eV. A zero can also be false where the real crystal has a lower symmetry."}, "values": {"band_gap_eV": 0.0}, "structure": {"cell": {"a": 3.761, "b": 10.182, "c": 12.52}, "sites": [["Ti", "4c", 0, 0.1347, 0.25], ["Ti", "8f", 0, 0.4406, 0.1221], ["Pd", "8f", 0, 0.2734, 0.5887], ["Si", "4c", 0, 0.8581, 0.25], ["Si", "8f", 0, 0.0982, 0.0437]], "relaxed_in": "r²SCAN", "starting_structure": "a guess, made by putting other elements into a known structure and scaling its cell"}, "ground_state": {"method": "r²SCAN", "program": "dft", "energy_above_hull_meV_per_atom": 67, "band_gap_eV": 0.0, "magnetic_order": "none"}, "run_times": {"this_property": ["HSE06 single point with band energies (16 atoms, 96 k-points, bands at 9 k-points): 66 s on 16 vCPUs (AMD EPYC)."]}}